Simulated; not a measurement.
{"formula": "CaNi2As2", "space_group": "I4/mmm", "property": "optical response and colour of a metal", "method": {"name": "r²SCAN", "program": "dft", "known_error": "In our tests on 21 metals, its reflectance near 633 nm missed the measured one by 4 percentage points in the median, but by 19 to 28 in copper, TiN and AuAl₂, and in an earlier test by 38 in VN."}, "notes": ["The spectrum is that of independent particles, without local fields or spin–orbit coupling. The free electrons' damping isn't calculated, but taken as 0.1 eV. The transitions between bands are smeared by 0.1 eV, and their lifetimes, which would smooth peaks and dips, are left out.", "A reflectance is a flat surface's at normal incidence, and the colour is that of its mirror reflection in daylight. They and ε are means over polarisations. The film is free-standing and has that mean ε, and the sunlight is AM1.5G. The sphere is far smaller than the wavelength, and a value for a range is a mean over photon energy. The dip is the lowest clear local minimum from 390 to 750 nm, and its place is only rough.", "The lowest plasmon is taken as the first energy at which ε₁ rises through zero with an ε₂ under 2, or under 5 if that zero is sharp. The strongest peak of energy loss can lie far higher."], "structure": {"cell": {"a": 4.065, "c": 9.884}, "sites": [["Ca", "2a", 0, 0, 0], ["Ni", "4d", 0, 0.5, 0.25], ["As", "4e", 0, 0, 0.3675]], "relaxed_in": "r²SCAN", "starting_structure": "a calculated one from the Materials Project"}, "values": {"unscreened_plasma_energy_of_free_electrons_eV": 4.84, "least_unscreened_plasma_energy_over_polarisations_eV": 4.35, "polarisation_of_plasmon_and_onset": "along c", "lowest_plasmon_eV": 2.81, "interband_onset_eV": null, "width_of_clear_window_above_plasmon_eV": 0.0, "reflectance_percent": {"450 nm": 37, "550 nm": 51, "633 nm": 49, "650 nm": 48}, "permittivity_at_633_nm": {"ε1": 1.8, "ε2": 15}, "dip_in_reflectance": {"wavelength_nm": 420, "reflectance_percent": 29}, "interband_ε2": {"0.5 eV": 34, "0.75 eV": 18, "1 eV": 11, "1.25 eV": 17, "1.5 eV": 16, "2 eV": 15, "3 eV": 7.1, "5 eV": 6.9}, "colour_CIELAB": {"L*": 76, "a*": -8, "b*": 13, "C*": 15}, "sunlight_absorbed_by_an_opaque_piece_percent": 46, "daylight_through_a_10_nm_film_percent": 33, "width_of_hyperbolic_range_eV": 0.0, "absorption_of_a_small_sphere_in_water_um2_per_um3": {"400 to 700 nm": 23, "700 to 1350 nm": 8.3}, "mean_interband_ε2_from_800_to_2500_nm": 18}, "measured": ["Measured: plasma energy 4.34 eV (single crystal, in the basal plane, 300 K, ab-plane reflectance)."], "ground_state": {"method": "r²SCAN", "program": "dft", "energy_above_hull_meV_per_atom": 0, "magnetic_order": "none"}, "notes_on_the_results": {"notes": ["The free electrons' plasma energy is 4.84 eV (4.3 across c and 5.7 along c). The plasmon is given for light polarised along c, where the crystal conducts best. With the transitions between bands, the lowest plasmon lies at 2.81 eV, where that polarisation's ε₁ rises through zero and ε₂, with the free electrons' part, is 2.8. With such a loss a zero counts only if its width is under a fifth of its energy, and this one's is 0.30 eV. By axis, the lowest plasmons are: none under 8 eV (a zero at 1.16 eV is too damped) across c and 2.81 eV along c.", "Up to 8 eV, the mean ε₂ of the transitions between bands has local peaks of 19 at 1.4 eV, 15 at 2.0 eV, 9.0 at 3.5 eV and 8.3 at 7.0 eV. For light polarised along c, the ε₂ of the transitions between bands is already over 1 at 0.3 eV, the lowest energy that is looked at, so no onset is given. It is over 1 at the plasmon, so no clear window, in which it would stay under 1, opens there.", "At 633 nm, by axis, ε is 4.9 + 17i across c and −4.5 + 13i along c. Depending on the polarisation, it reflects 47% across c and 55% along c, a contrast of 8 points.", "Between 0.5 and 5 eV, a small sphere of it in water absorbs with its most prominent peak at 2.68 eV, where its cross-section for each volume is 43 μm² per μm³ and ε is −2.4 + 3.3i for the polarisation that absorbs most. The sphere's plasmon needs ε₁ near −3.5 and a small ε₂.", "From 5.95 eV to 7.26 eV, ε₁ is negative for one polarisation and positive for another, and that is the widest of several such stretches. But to count as hyperbolic it has to be larger in size than ε₂ in both, and no such range is 0.05 eV wide. Within that stretch it comes nearest at 6.94 eV, where ε is 1.9 + 7.9i across c and −2.2 + 8.7i along c."]}, "run_times": {"this_property": ["r²SCAN single point with independent-particle optics (5 atoms, 864 k-points, 41 empty bands): 11 min on 4 vCPUs (AMD EPYC)."]}}